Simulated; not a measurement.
{"material": "amorphous Si₅₈Al₃₀Zr₁₂ oxide", "nominal_atomic_percent": {"Al": 10.53, "O": 64.91, "Si": 20.35, "Zr": 4.21}, "how_its_cells_were_made": "The learned potential PET-MAD-S 1.6 cooled 6 melts of about 98 atoms (starting temperature 4000 to 4400 K) at 88 to 98 K/ps, with its pressure corrected to DFT's, to 45% of their starting temperature, and then to 300 K in a few ps. VASP, in r²SCAN+rVV10 without spin, then relaxed each glass's atoms and volume at 0 K. Springs kept the hot anions from pairing. So fast a quench leaves more disorder than a real glass has, and the composition may really crystallise or unmix.", "cell": "Number 1 of 6. One cell's values scatter about the glass's.", "atoms_in_the_cell": {"Al": 10, "O": 63, "Si": 20, "Zr": 4}, "structure": {"method": "A learned potential's quench, last relaxed in r²SCAN+rVV10 by our DFT code.", "cubic_cell_side_angstrom": 11.146, "positions_angstrom": {"Al": [[5.33, 3.34, 5.37], [9.49, 1.42, 10.36], [4.07, 5.66, 4.77], [1.26, 5.9, 5.03], [9.05, 7.82, 9.99], [0.62, 9.21, 7.01], [1.78, 8.46, 0.67], [7.15, 4.87, 3.47], [3.24, 5.89, 2.18], [7.29, 6.09, 0.64]], "O": [[3.93, 9.09, 4.54], [3.65, 6.94, 5.96], [2.46, 0.94, 9.51], [9.26, 8.29, 3.11], [1.6, 9.52, 10.44], [6.09, 8.94, 6.95], [3.87, 3.55, 10.7], [7.07, 0.36, 6.98], [6.74, 6.28, 6.74], [10.68, 6.15, 5.44], [3.26, 4.08, 8.32], [7.48, 8.49, 9.63], [6.63, 3.63, 6.48], [5.83, 4.65, 9.17], [6.02, 2.71, 0.61], [7.77, 4.48, 0.07], [8.52, 8.07, 6.1], [8.8, 0.33, 9.2], [3.98, 2.47, 2.14], [4.97, 1.86, 4.62], [9.72, 3.05, 9.63], [1.46, 7.72, 4.9], [4.4, 11.11, 7.19], [10.82, 9.7, 5.67], [6.33, 7.83, 4.64], [1.76, 5.31, 1.47], [0.66, 10.51, 8.22], [3.97, 10.5, 1.01], [9.18, 6.29, 9.13], [3.82, 6.15, 9.8], [3.83, 4.11, 5.86], [5.63, 9.02, 2.46], [1.42, 4.81, 6.43], [7.58, 3.48, 2.56], [1.88, 0.89, 1.05], [3.17, 0.36, 3.29], [10.38, 6.05, 2.39], [0.16, 7.67, 7.63], [10.14, 9.15, 9.9], [11.12, 0.49, 10.44], [1.76, 9.53, 2.06], [10.66, 4.87, 0.17], [5.57, 4.74, 4.27], [8.19, 5.15, 4.81], [7.13, 2.25, 8.96], [6.21, 10.69, 9.01], [8.72, 7.23, 0.55], [8.76, 4.63, 7.32], [6.5, 10.19, 0.35], [5.87, 6.85, 0.2], [4.36, 6.85, 3.3], [3.31, 7.48, 0.81], [2.36, 9.41, 6.64], [2.23, 2.18, 6.86], [0.98, 2.83, 10.66], [2.52, 5.39, 3.89], [4.81, 8.69, 10.0], [7.65, 6.2, 2.39], [0.46, 4.71, 8.84], [5.74, 0.5, 2.53], [4.61, 4.91, 1.61], [0.44, 7.37, 0.55], [8.58, 1.9, 0.59]], "Si": [[11.06, 3.91, 10.1], [7.56, 4.93, 6.24], [5.06, 8.24, 3.72], [1.46, 1.32, 10.72], [0.26, 10.06, 9.77], [4.48, 1.34, 3.19], [4.22, 4.6, 9.49], [5.84, 10.47, 7.32], [7.55, 3.04, 1.03], [4.44, 7.27, 10.77], [0.32, 5.88, 1.14], [2.63, 10.86, 1.9], [9.1, 7.03, 2.16], [7.44, 0.75, 8.54], [5.48, 10.37, 1.59], [6.28, 9.38, 10.11], [4.61, 3.42, 1.0], [6.94, 7.79, 6.14], [2.88, 8.3, 5.52], [2.6, 3.79, 6.89]], "Zr": [[10.57, 5.87, 7.6], [2.52, 0.39, 7.63], [10.13, 8.08, 4.92], [7.72, 4.14, 9.08]]}}, "density": {"method": "The volume that VASP's r²SCAN+rVV10 gave after the learned potential's quench.", "known_error": "It was 4% from the measured density (root mean square) in 45 oxide glasses and dense films.", "g_per_cm3": 2.64}, "thermal_conductivity": {"method": "Calculated by the harmonic theory of Allen and Feldman, in r²SCAN+rVV10 without spin, by our plane-wave PAW DFT code. That relaxed the cell's atoms again at its volume, to 0.003 eV/Å, and found its force constants by perturbation theory, at 500 eV and Γ. They were interpolated to 4×4×4 wavevectors, with the long-ranged forces of the Born charges. A mode's diffusivity sums its couplings to the others by the heat flux, and we gave that sum's delta function a Gaussian's standard deviation of 1.5 meV, which is four spacings of the lower half of the modes. The modes have Bose–Einstein statistics, and the structure is frozen at every temperature. Anharmonicity, the long free paths of sound waves, any electrons' heat and a film's interfaces are left out.", "known_error": "It usually reads low, and it failed its check on films. For about 55 bulk oxide glasses at room temperature, it gave a median 0.8 of the measured value, and 0.65 to 1.1 for eight in ten. About a quarter of those were measured as diffusivities, which we multiplied by our own heat capacities. For 19 oxide and nitride films the median was 0.8 too, but that range was 0.5 to 1.6, and it predicted the changes between one laboratory's films no better than assuming none. In–Zn and In–Ga–Zn oxides read 0.45 to 0.75, and no oxide of Hf or Zr could be checked. Other temperatures are nearly unchecked, and the cold values can be much lower still, as Si₃N₄'s was at 100 K.", "cautions": ["Some of these results are doubtful; see the notes after them."], "at_300_k_w_per_m_k": 0.75, "along_x_y_and_z_at_300_k_w_per_m_k": [0.721, 0.804, 0.724], "by_temperature_w_per_m_k": {"100 K": 0.373, "150 K": 0.517, "200 K": 0.618, "250 K": 0.693, "300 K": 0.75, "400 K": 0.828, "500 K": 0.877, "600 K": 0.909}, "notes_on_the_results": {"cautions": ["In this cell, some interpolated modes away from Γ are imaginary, and are left out.", "In this cell, halving or doubling the Gaussian changes the value at 100 K by 13%."]}}, "dielectric_response": {"method": "Perturbation theory in r²SCAN+rVV10 by our DFT code, on a shifted 2×2×2 mesh, with the ions' part from the harmonic modes at Γ. One soft mode can dominate that part in a cell.", "known_error": "These weren't themselves checked against measurements. In 356 oxide cells both constants were a median 2% above those of a method in VASP, whose static constant erred by about 25% against measured oxides. That one was 1.6 to 1.8 times too high for five of nine films with much La or Zr, and only 0.4 to 0.6 of the four highest measured constants, those of Nb₂O₅, SrTa₂O₆, LaLuO₃ and a bismuth borate.", "electronic_dielectric_constant": 2.44, "static_dielectric_constant": 5.83, "mean_born_charges_e": {"Al": 2.68, "O": -1.71, "Si": 3.2, "Zr": 4.27}}, "run_times": ["r²SCAN+rVV10 relaxation, perturbation theory with a field and Allen–Feldman sums in our DFT code (97 atoms): 445 s on 16 vCPUs (AMD EPYC)."]}